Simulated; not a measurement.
{"formula": "Na2S", "space_group": "Fm-3m", "property": "the elastic constants, and the bulk, shear and Young's moduli", "method": {"name": "small strains, starting from the crystal as relaxed in r²SCAN+rVV10", "program": "our DFT code", "run_in": "r²SCAN+rVV10", "as_run": ["Our DFT code strained the relaxed crystal, in r²SCAN+rVV10."], "in_general": "The cell is strained slightly along each independent direction, its atoms are relaxed, and the elastic constants are read from the stresses, in the ground state's own method and magnetic order. The moduli are Hill's means for a dense polycrystal at 0 K. They say how a perfect crystal gives at first, and nothing of when it yields or breaks. Our DFT code, VASP or ABINIT gives the forces and stresses, and our own scripts fit the constants to them. Outside our DFT code they also relax the atoms, and they correct VASP's stress for its cutoff."}, "notes": ["Our DFT code strained the relaxed crystal, in r²SCAN+rVV10."], "structure": {"cell": {"a": 6.484}, "sites": [["Na", "8c", 0.25, 0.25, 0.25], ["S", "4a", 0, 0, 0]], "relaxed_in": "r²SCAN+rVV10", "starting_structure": "a measured one from the Crystallography Open Database"}, "values": {"bulk_modulus_in_GPa": 32, "shear_modulus_in_GPa": 20, "Young's_modulus_in_GPa": 50}, "notes_on_the_results": {"notes": ["Elastic constants in GPa (atoms relaxed under strains of about 1%): C₁₁ = 58.9, C₁₂ = 18.3, C₄₄ = 19.7.", "A polycrystal, by Hill's mean: bulk modulus 31.8 GPa, shear modulus 20.0 GPa, Young's modulus 49.5 GPa, Poisson's ratio 0.24."]}, "run_times": {"this_calculation": ["Our DFT code, r²SCAN+rVV10 relaxation in a fixed cell for the elastic constants, 2 runs (3 atoms, 7×7×7 k-mesh): 7 s (2 steps) and 8 s (3 steps) on 4 vCPUs (AMD EPYC)."]}}